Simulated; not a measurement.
{"formula": "Ba3Y2O5Cl2", "space_group": "I4/mmm", "property": "effective masses", "method": {"name": "r²SCAN without spin–orbit coupling or phonons, as the bare bands' conductivity masses, averaged over each edge's carriers at 300 K", "program": "The DFT code and BoltzTraP2 26.3.1", "known_error": "In our tests against HSE06 with spin–orbit coupling, r²SCAN's mean masses were 8% off for the electrons of 12 semiconductors and 13% off for the holes of nine, which were mostly too light."}, "notes": ["A carrier's mass is the harmonic mean over directions.", "The distance to the next band is the least at one k-point, among the states within 0.1 eV of the edge.", "Values are capped at 50 mₑ. A heavier mass is only rough, and the interpolation's noise can make it far too light.", "Coordinates of k are in the reciprocal axes of the conventional cell.", "The remaining notes are on the crystal's structure and ground state.", "The gap in r²SCAN is typically 20 to 30% too narrow, by our tests."], "caution": "Some of these results are doubtful; see the notes after them.", "values": {"electron_mass_mₑ": 0.64, "electron_masses_by_direction_mₑ": {"in the ab plane": 0.53, "along c": 1.1}, "electron_density_of_states_mass_mₑ": 0.65, "effective_density_of_conduction_states_at_300_K_per_cm3": 1.3e+19, "conduction_bottom_at": "zone-boundary point k = (0, 0, 1)", "distance_to_the_next_conduction_band_eV": 0.33, "hole_mass_mₑ": 1.7, "hole_masses_by_direction_mₑ": {"in the ab plane": 1.1, "along c": "over 50"}, "hole_density_of_states_mass_mₑ": 4.8, "effective_density_of_valence_states_at_300_K_per_cm3": 2.6e+20, "valence_top_at": "Γ", "distance_to_the_next_valence_band_eV": 0.0}, "structure": {"cell": {"a": 4.421, "c": 24.933}, "sites": [["Ba", "2a", 0, 0, 0], ["Ba", "4e", 0, 0, 0.1617], ["Y", "4e", 0, 0, 0.4145], ["O", "2b", 0, 0, 0.5], ["O", "8g", 0, 0.5, 0.0968], ["Cl", "4e", 0, 0, 0.2947]], "relaxed_in": "r²SCAN", "starting_structure": "a calculated one from the Open Quantum Materials Database"}, "ground_state": {"method": "r²SCAN", "program": "dft", "energy_above_hull_meV_per_atom": 0, "magnetic_order": "none"}, "notes_on_the_results": {"notes": ["The valence band comes within 0.02 eV of its top at the zone-boundary point k = (0, 0, 1) too.", "Holes, whose edge lies at Γ: 1.10 mₑ in the ab plane and 210 along c, with a harmonic mean of 1.65. Their band comes within 0.02 eV of that edge at the zone-boundary point k = (0, 0, 1), where the gap counts as direct. Their density-of-states mass, with all bands and valleys, is 4.77 mₑ. Two bands meet at the edge, to within 5 meV.", "HSE06 puts the valence top at zone-boundary point k = (0.5, 0.5, 0.5), so the holes' masses may differ from these."]}, "run_times": {"this_property": ["r²SCAN single point with band energies, 2 runs (12 atoms, 49 k-points): 6 s (bands at 1 k-point) and 12 s (bands at 35 k-points) on 4 vCPUs.", "r²SCAN single point with band energies, 5 runs (12 atoms, 49 k-points): from 9 s to 20 s (both of those: bands at 320 k-points) on 16 vCPUs, summing to 63 s.", "BoltzTraP2, band interpolation and Boltzmann transport (12 atoms, 6 bands, 444 irreducible k-points): 12 s on 4 vCPUs (Intel Xeon).", "Together these used 19 vCPU-minutes."]}}